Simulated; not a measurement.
{"formula": "Ta4AlC3", "space_group": "P6_3/mmc", "property": "the optical frequencies, with the atoms that move in each", "method": {"name": "lattice dynamics at Γ, starting from the crystal as relaxed in vdW-DF2", "program": "VASP 6.6.1", "run_in": "vdW-DF2", "as_run": ["VASP calculated the vibrations at Γ from displacements in vdW-DF2, for the relaxed crystal."], "in_general": "The harmonic frequencies at the zone centre of the primitive cell are calculated in the ground state's own method and magnetic order, for a metal or an insulator. They leave out the longitudinal shift, anharmonicity and the rest of the zone, so they can't show that a crystal is stable. Against 15 or more crystals' measurements, r²SCAN's and HSE06's highest frequency was typically 2 or 3% off, more if soft. Our DFT code gives the force constants, or VASP the forces on displaced atoms, from which our own scripts take them. The scripts impose the crystal's symmetry and the acoustic sum rule, and find the modes.", "caveats": ["Two forms have this group. This is β, with some Ta in trigonal prisms of C, and α is calculated apart."]}, "notes": ["VASP calculated the vibrations at Γ from displacements in vdW-DF2, for the relaxed crystal."], "structure": {"cell": {"a": 3.152, "c": 25.079}, "sites": [["Ta", "4f", "1/3", "2/3", 0.0551], ["Ta", "4f", "1/3", "2/3", 0.6604], ["Al", "2c", "1/3", "2/3", 0.25], ["C", "2a", 0, 0, 0], ["C", "4e", 0, 0, 0.1112]], "relaxed_in": "vdW-DF2", "starting_structure": "a calculated one from the Materials Project"}, "values": {"lowest_optical_vibration_at_Γ_in_cm⁻¹": 38, "highest_vibration_at_Γ_without_the_longitudinal_shift_in_cm⁻¹": 652}, "notes_on_the_results": {"notes": ["Optical vibrations at Γ in cm⁻¹, each with the element that has the largest share of its kinetic energy: 38 (×2, 95% Ta), 38 (×2, 92% Ta), 59 (95% Ta), 62 (×2, 97% Ta), 81 (×2, 96% Ta), 89 (92% Ta), 90 (×2, 99% Ta), 106 (×2, 98% Ta), 109 (×2, 100% Ta), 120 (98% Ta), 151 (96% Ta), 168 (99% Ta), 171 (×2, 94% Al), 171 (×2, 94% Al), 187 (99% Ta), 192 (100% Ta), 328 (93% Al), 330 (93% Al), 488 (95% C), 491 (95% C), 495 (×2, 96% C), 496 (×2, 96% C), 562 (×2, 98% C), 562 (×2, 98% C), 573 (×2, 97% C), 574 (×2, 97% C), 583 (98% C), 584 (98% C), 650 (100% C), 652 (100% C).", "Each element's frequency in cm⁻¹, if one of its atoms moved in every primitive cell, all in step, with the other atoms held, as a root mean square over sites and directions: Ta 129, Al 229 and C 549. That leaves out the forces between an atom and its own copies, the nearest 3.2 Å away, so an atom that moved alone could be far faster. The root mean square of all the frequencies at Γ, with the three acoustic ones as zero, is 358 cm⁻¹."]}, "run_times": {"this_calculation": ["VASP, vdW-DF2 forces in one displaced cell for Γ phonons, 12 runs (16 atoms, 512 k-points): 7.5 to 19 min each on 16 vCPUs (AMD EPYC), summing to 2.9 h."]}}